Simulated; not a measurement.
{"formula": "Pb2YSbO6", "space_group": "C2/m", "property": "Mössbauer parameters", "of": {"nucleus": "121Sb"}, "method": {"name": "r²SCAN", "program": "dft", "known_error": "In our tests its isomer shifts missed 16 measured ones by 0.5 mm/s on average, and its quadrupole couplings missed 83 measured ones of various elements, three of them Sb's, by 10% in the median."}, "notes": ["The parameters are for atoms at rest. Velocities are for the γ ray of 37.13 keV. The coupling is eQVzz, for the ground level's tabulated quadrupole moment Q of −543 mb (Stone, IAEA, INDC(NDS)-0833, 2021).", "The isomer shift is against InSb, from the density at the nucleus by a straight line that is fitted to the measured shifts of 16 sites. In our tests that line put InSb itself at +0.47 mm/s, and not at zero. How well it ranks similar crystals hasn't been tested.", "Spin–orbit coupling is left out, which can move the gradients at and beside Pb and Sb. In our tests it moved some heavy elements' by next to nothing, and Bi's in Bi₂Se₃ by over half.", "The remaining notes are on the crystal's structure and ground state.", "A real form can lie above another if it is made at high pressure or temperature. DFT can also misrank two forms, as r²SCAN puts rutile above anatase, and hcp Co above bcc.", "The gap in r²SCAN is typically 20 to 30% too narrow, by our tests.", "With spin–orbit coupling a gap in r²SCAN is usually too narrow, so it needn't be nearer the real one than the gap without."], "values": {"sites": {"Sb": {"isomer_shift_mm_per_s": 8.34, "quadrupole_coupling_mm_per_s": 2.07, "Vzz_1e21_V_per_m2": -4.73, "asymmetry": 0.18, "Vzz_axis": "towards a neighbouring O"}}}, "structure": {"cell": {"a": 10.034, "b": 5.853, "c": 5.955, "beta": 124.88}, "sites": [["Pb", "4i", 0.2452, 0, 0.7221], ["Y", "2a", 0, 0, 0], ["Sb", "2d", 0, 0.5, 0.5], ["O", "4i", 0.267, 0, 0.1945], ["O", "8j", 0.0478, 0.2604, 0.3161]], "relaxed_in": "r²SCAN", "starting_structure": "a calculated one from the Materials Project"}, "ground_state": {"method": "r²SCAN", "program": "dft", "energy_above_hull_meV_per_atom": 21, "magnetic_order": "none"}, "notes_on_the_results": {"notes": ["By Löwdin's projections, Sb's valence shell holds 0.98 s and 1.80 p electrons, of which the p orbital along the axis of Vzz holds 0.60 electrons, and the two across it 0.60 each on average. These counts move charge from anions to cations, so they compare only between sites with like neighbours, and to about 0.03 electron. In our tests an imbalance of under 0.2 electron followed the gradient poorly. In a few test crystals an s electron was worth about −19 mm/s of shift, and a p electron +1.", "The remaining notes are on the crystal's structure and ground state.", "Another structure of this formula, a measured one (COD 4338415) in space group C2/c, lies 9 meV per atom below the crystal."]}, "run_times": {"this_property": ["r²SCAN single point with electric field gradients (10 atoms, 294 k-points): 16 s on 4 vCPUs (AMD EPYC).", "r²SCAN single point (10 atoms, 294 k-points): 21 s on 4 vCPUs (AMD EPYC).", "Together these used 2.5 vCPU-minutes."]}}